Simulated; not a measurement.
{"material": "Ti(0001) on Ta-ended TaN(0001) (ε-TaN structure)", "family": "metal films on ceramics with which they would react", "design": {"metal": "Ti(0001)", "substrate": "epsilon-TaN(0001):Ta"}, "interface": "Ti(0001) on Ta-ended TaN(0001) (ε-TaN structure)", "metal_structure": "hcp", "model": "A clean film on a clean face, at 0 K. It is strained to a common cell with at least six of its atoms to a layer, and never to a smaller one or a multiple of that, even where the two lattices match, so it usually meets the face at many different sites. The work of adhesion is the work to part them, or twice the metal's surface energy if that is less. The contact angle follows from it by the Young–Dupré equation.", "method": "r²SCAN+rVV10 with PAW at 450 eV, in the DFT code. The learned potential PET-MAD searched for the face's reconstruction and the film's placing, and DFT relaxed the lowest that it found, with the ceramic's lower half held and the film's outer layers rigid. There is no dipole correction. Each material's crystal and surface energy, and an insulator's band edges, were calculated once beforehand, and aren't among this design's timed runs.", "check_against_measurements": {"summary": "This method failed its check. On 45 pairs that would react, changes in the work of adhesion were 1.3 J/m² from those of liquid drops, mostly read at second hand, where 0.45 was allowed and predicting none gives 0.94. Under half of the large changes had the right sign. The drops' works were divided by 0.78, for temperature. A real drop lies on the products of its reaction, while this film lies on the unreacted crystal. The angle was not scored, and the height and any barrier are unchecked.", "properties": {}}, "warnings": ["This face's ending names its highest atoms, or an ionic crystal's highest cation, which needn't make up its whole outer plane."], "work_of_adhesion_J_per_m2": 4.81, "work_to_part_J_per_m2": 5.36, "work_to_part_before_sides_relax_J_per_m2": 5.64, "work_to_part_by_PET_MAD_J_per_m2": 5.17, "given_back_as_sides_relax_J_per_m2": {"film": 0.22, "ceramic": 0.06}, "contact_angle_degrees": 0, "metal_surface_energy_J_per_m2": 2.4, "ceramic_surface_energy_mean_of_both_faces_J_per_m2": 3.96, "first_layer_above_highest_ceramic_atom_angstrom": 2.21, "first_layer_to_nearest_ceramic_atom": {"Ti–Ta": {"least_angstrom": 2.61, "mean_angstrom": 2.79, "film_atoms": 13, "film_atoms_near_the_least": 13, "near_means_within_angstrom": 0.35}, "Ti–N": {"least_angstrom": 3.47, "mean_angstrom": 3.92, "film_atoms": 13, "film_atoms_near_the_least": 3, "near_means_within_angstrom": 0.35}}, "in_the_top_angstrom_of_a_cell_of_the_bare_face": "2 Ta", "area_angstrom2": 93.3, "film_principal_strains": [-0.017, -0.017], "angle_as_laid_between_film_shortest_in_plane_bond_and_face_shortest_repeat_degrees": 13.9, "k_mesh": [3, 3, 1], "crystals": ["TaN is indexed in P-62m, with a = 5.189 Å, c = 2.904 Å, as DFT relaxed it. It started from the Crystallography Open Database's entry 2106407, which PET-MAD relaxed first."], "structure_relaxed_by_PET_MAD": {"cell_angstrom": [[10.378, 0.0, 0.0], [-5.189, 8.988, 0.0], [0.0, 0.0, 27.495]], "elements": ["Ta", "Ta", "Ta", "Ta", "N", "N", "N", "N", "N", "N", "N", "N", "N", "N", "N", "N", "Ta", "Ta", "Ta", "Ta", "Ta", "Ta", "Ta", "Ta", "Ta", "Ta", "Ta", "Ta", "N", "N", "N", "N", "N", "N", "N", "N", "N", "N", "N", "N", "Ta", "Ta", "Ta", "Ta", "Ta", "Ta", "Ta", "Ta", "Ta", "Ta", "Ta", "Ta", "N", "N", "N", "N", "N", "N", "N", "N", "N", "N", "N", "N", "Ta", "Ta", "Ta", "Ta", "Ta", "Ta", "Ta", "Ta", "Ti", "Ti", "Ti", "Ti", "Ti", "Ti", "Ti", "Ti", "Ti", "Ti", "Ti", "Ti", "Ti", "Ti", "Ti", "Ti", "Ti", "Ti", "Ti", "Ti", "Ti", "Ti", "Ti", "Ti", "Ti", "Ti", "Ti", "Ti", "Ti", "Ti", "Ti", "Ti", "Ti", "Ti", "Ti", "Ti", "Ti", "Ti", "Ti", "Ti", "Ti", "Ti", "Ti", "Ti", "Ti", "Ti", "Ti", "Ti", "Ti", "Ti", "Ti", "Ti"], "positions_angstrom": [[5.189, 8.987, 5.5], [7.783, 4.494, 5.5], [-0.0, 8.987, 5.5], [2.594, 4.494, 5.5], [-3.256, 8.987, 5.515], [-0.662, 4.494, 5.515], [1.933, 8.987, 5.515], [4.527, 4.494, 5.515], [1.628, 2.819, 5.515], [-0.967, 7.313, 5.515], [6.816, 2.819, 5.515], [4.222, 7.313, 5.515], [9.411, 1.674, 5.515], [6.817, 6.168, 5.515], [4.222, 1.674, 5.515], [1.628, 6.168, 5.515], [-0.0, 2.996, 6.701], [-2.595, 7.49, 6.701], [5.189, 2.996, 6.701], [2.594, 7.49, 6.701], [2.594, 1.498, 6.701], [-0.0, 5.992, 6.701], [7.783, 1.498, 6.701], [5.189, 5.992, 6.701], [0.0, 0.0, 8.281], [-2.594, 4.494, 8.281], [5.189, 0.0, 8.281], [2.594, 4.494, 8.281], [2.038, 0.0, 8.281], [-0.557, 4.494, 8.281], [7.227, 0.0, 8.281], [4.632, 4.494, 8.281], [1.576, 2.729, 8.281], [-1.019, 7.223, 8.281], [6.765, 2.729, 8.281], [4.17, 7.223, 8.281], [-1.019, 1.765, 8.281], [-3.613, 6.259, 8.281], [4.17, 1.765, 8.281], [1.576, 6.259, 8.281], [-0.003, 2.993, 9.74], [-2.594, 7.495, 9.707], [5.191, 2.99, 9.708], [2.586, 7.487, 9.711], [2.605, 1.506, 9.718], [-0.015, 5.997, 9.715], [7.783, 1.483, 9.714], [5.187, 5.992, 9.726], [5.216, 8.969, 11.301], [7.752, 4.475, 11.305], [0.001, 8.99, 11.401], [2.586, 4.523, 11.301], [-3.137, 9.019, 11.151], [-0.592, 4.485, 11.198], [2.023, 8.966, 11.194], [4.619, 4.489, 11.181], [1.582, 2.755, 11.202], [-1.028, 7.245, 11.191], [6.778, 2.701, 11.145], [4.161, 7.235, 11.179], [9.377, 1.736, 11.199], [6.774, 6.255, 11.18], [4.191, 1.762, 11.201], [1.541, 6.256, 11.151], [-0.005, 2.993, 12.705], [-2.62, 7.548, 12.573], [5.247, 2.984, 12.576], [2.542, 7.435, 12.59], [2.584, 1.577, 12.62], [-0.069, 5.938, 12.602], [7.85, 1.463, 12.6], [5.184, 5.998, 12.6], [-0.987, 12.077, 15.069], [1.02, 10.229, 14.785], [2.121, 12.951, 14.326], [2.319, 5.039, 14.297], [3.146, 8.149, 15.107], [3.891, 10.931, 15.109], [10.069, 4.553, 15.106], [5.102, 5.906, 15.219], [5.778, 8.794, 14.303], [6.62, 11.356, 15.116], [7.988, 6.578, 15.08], [-1.749, 9.212, 14.86], [0.544, 7.333, 14.862], [-0.566, 10.495, 17.267], [1.534, 8.577, 17.268], [2.249, 11.242, 17.239], [-2.503, 12.71, 17.194], [3.456, 6.386, 17.284], [4.418, 9.167, 17.216], [5.107, 11.928, 17.448], [5.547, 4.262, 17.288], [6.325, 7.142, 17.273], [7.137, 9.776, 17.252], [8.241, 4.928, 17.186], [9.187, 7.699, 17.277], [0.78, 5.756, 17.263], [-0.872, 12.155, 19.682], [1.123, 10.081, 19.682], [1.922, 12.846, 19.682], [2.321, 5.241, 19.682], [3.119, 8.007, 19.682], [3.917, 10.772, 19.682], [9.905, 4.55, 19.682], [5.115, 5.932, 19.682], [5.913, 8.698, 19.682], [6.711, 11.463, 19.682], [7.909, 6.624, 19.682], [-1.671, 9.389, 19.682], [0.325, 7.315, 19.682], [-0.473, 10.542, 21.995], [1.522, 8.467, 21.995], [2.321, 11.233, 21.995], [-2.469, 12.616, 21.995], [3.518, 6.393, 21.995], [4.316, 9.159, 21.995], [5.115, 11.924, 21.995], [5.514, 4.319, 21.995], [6.312, 7.085, 21.995], [7.11, 9.85, 21.995], [8.308, 5.011, 21.995], [9.106, 7.776, 21.995], [0.724, 5.702, 21.995]]}, "structure_relaxed_by_DFT": {"cell_angstrom": [[10.378, 0.0, 0.0], [-5.189, 8.988, 0.0], [0.0, 0.0, 27.495]], "elements": ["Ta", "Ta", "Ta", "Ta", "N", "N", "N", "N", "N", "N", "N", "N", "N", "N", "N", "N", "Ta", "Ta", "Ta", "Ta", "Ta", "Ta", "Ta", "Ta", "Ta", "Ta", "Ta", "Ta", "N", "N", "N", "N", "N", "N", "N", "N", "N", "N", "N", "N", "Ta", "Ta", "Ta", "Ta", "Ta", "Ta", "Ta", "Ta", "Ta", "Ta", "Ta", "Ta", "N", "N", "N", "N", "N", "N", "N", "N", "N", "N", "N", "N", "Ta", "Ta", "Ta", "Ta", "Ta", "Ta", "Ta", "Ta", "Ti", "Ti", "Ti", "Ti", "Ti", "Ti", "Ti", "Ti", "Ti", "Ti", "Ti", "Ti", "Ti", "Ti", "Ti", "Ti", "Ti", "Ti", "Ti", "Ti", "Ti", "Ti", "Ti", "Ti", "Ti", "Ti", "Ti", "Ti", "Ti", "Ti", "Ti", "Ti", "Ti", "Ti", "Ti", "Ti", "Ti", "Ti", "Ti", "Ti", "Ti", "Ti", "Ti", "Ti", "Ti", "Ti", "Ti", "Ti", "Ti", "Ti", "Ti", "Ti"], "positions_angstrom": [[5.189, 8.987, 5.5], [7.783, 4.494, 5.5], [-0.0, 8.987, 5.5], [2.594, 4.494, 5.5], [-3.256, 8.987, 5.515], [-0.662, 4.494, 5.515], [1.933, 8.987, 5.515], [4.527, 4.494, 5.515], [1.628, 2.819, 5.515], [-0.967, 7.313, 5.515], [6.816, 2.819, 5.515], [4.222, 7.313, 5.515], [9.411, 1.674, 5.515], [6.817, 6.168, 5.515], [4.222, 1.674, 5.515], [1.628, 6.168, 5.515], [-0.0, 2.996, 6.701], [-2.595, 7.49, 6.701], [5.189, 2.996, 6.701], [2.594, 7.49, 6.701], [2.594, 1.498, 6.701], [-0.0, 5.992, 6.701], [7.783, 1.498, 6.701], [5.189, 5.992, 6.701], [0.0, 0.0, 8.281], [-2.594, 4.494, 8.281], [5.189, 0.0, 8.281], [2.594, 4.494, 8.281], [2.038, 0.0, 8.281], [-0.557, 4.494, 8.281], [7.227, 0.0, 8.281], [4.632, 4.494, 8.281], [1.576, 2.729, 8.281], [-1.019, 7.223, 8.281], [6.765, 2.729, 8.281], [4.17, 7.223, 8.281], [-1.019, 1.765, 8.281], [-3.613, 6.259, 8.281], [4.17, 1.765, 8.281], [1.576, 6.259, 8.281], [0.0, 2.995, 9.715], [-2.594, 7.496, 9.693], [5.194, 2.992, 9.691], [2.589, 7.488, 9.694], [2.603, 1.504, 9.702], [-0.011, 5.996, 9.696], [7.785, 1.487, 9.696], [5.19, 5.991, 9.703], [5.218, 8.977, 11.253], [7.758, 4.471, 11.257], [0.0, 8.989, 11.359], [2.585, 4.526, 11.253], [-3.137, 9.01, 11.129], [-0.589, 4.482, 11.16], [2.022, 8.968, 11.168], [4.618, 4.489, 11.154], [1.584, 2.758, 11.167], [-1.027, 7.246, 11.165], [6.774, 2.705, 11.119], [4.167, 7.237, 11.157], [9.382, 1.741, 11.162], [6.776, 6.251, 11.157], [4.192, 1.76, 11.167], [1.549, 6.265, 11.122], [0.004, 2.995, 12.654], [-2.612, 7.548, 12.566], [5.244, 2.98, 12.562], [2.55, 7.447, 12.575], [2.583, 1.563, 12.588], [-0.038, 5.943, 12.566], [7.831, 1.486, 12.57], [5.188, 5.995, 12.549], [-0.933, 12.178, 15.102], [1.02, 10.241, 14.791], [2.089, 12.92, 14.358], [2.298, 5.079, 14.296], [3.197, 8.068, 15.144], [3.906, 10.857, 15.078], [10.016, 4.581, 15.065], [5.126, 5.932, 15.154], [5.823, 8.802, 14.308], [6.654, 11.394, 15.099], [7.93, 6.595, 15.123], [-1.703, 9.231, 14.826], [0.554, 7.371, 14.827], [-0.546, 10.5, 17.228], [1.528, 8.584, 17.234], [2.241, 11.262, 17.199], [-2.52, 12.712, 17.202], [3.478, 6.33, 17.233], [4.447, 9.2, 17.213], [5.112, 11.945, 17.385], [5.606, 4.314, 17.232], [6.278, 7.167, 17.238], [7.159, 9.755, 17.198], [8.276, 4.922, 17.196], [9.208, 7.742, 17.237], [0.797, 5.78, 17.206], [-0.864, 12.164, 19.648], [1.132, 10.09, 19.648], [1.93, 12.855, 19.648], [2.33, 5.25, 19.648], [3.128, 8.016, 19.648], [3.926, 10.781, 19.648], [9.913, 4.559, 19.648], [5.124, 5.942, 19.648], [5.922, 8.707, 19.648], [6.72, 11.473, 19.648], [7.918, 6.633, 19.648], [-1.662, 9.399, 19.648], [0.334, 7.325, 19.648], [-0.465, 10.551, 21.961], [1.531, 8.477, 21.961], [2.329, 11.242, 21.961], [-2.46, 12.625, 21.961], [3.527, 6.403, 21.961], [4.325, 9.168, 21.961], [5.124, 11.934, 21.961], [5.523, 4.329, 21.961], [6.321, 7.094, 21.961], [7.119, 9.86, 21.961], [8.317, 5.02, 21.961], [9.115, 7.786, 21.961], [0.733, 5.711, 21.961]]}, "work_of_adhesion_is_capped": "The calculated work to part is larger than the metal's own work of cohesion, so the work of adhesion is the latter. The work to part is the interface's, and a margin of under about 0.1 J/m² doesn't settle which would break first.", "notes_on_the_results": {"warnings": ["By PET-MAD's energies of known phases, these two would react, by 0.44 eV an atom. This is their contact before any new phase has grown."]}, "run_times": ["search of a film's placings with PET-MAD (124 atoms): 42 s on 16 vCPUs (Intel Xeon).", "r²SCAN+rVV10 relaxation of a slab, 5 runs (52 to 124 atoms): 24 to 875 s each on 16 vCPUs (AMD EPYC, Intel Xeon)."]}